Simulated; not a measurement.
{"formula": "Zr2Rh3Ir3", "space_group": "Pmmm", "property": "Mössbauer parameters", "of": {"nucleus": "193Ir"}, "method": {"name": "r²SCAN", "program": "dft", "known_error": "These runs use's own PAW data, which differ from the ground state's."}, "notes": ["Spin–orbit coupling is left out, which can move the gradients at and beside Ir. In our tests it moved some heavy elements' by next to nothing, and Bi's in Bi₂Se₃ by over half."], "caution": "Some of these results are doubtful; see the notes after them.", "structure": {"cell": {"a": 3.937, "b": 3.954, "c": 7.873}, "sites": [["Zr", "2q", 0, 0, 0.2494], ["Rh", "1b", 0.5, 0, 0], ["Rh", "1d", 0.5, 0, 0.5], ["Rh", "1e", 0, 0.5, 0], ["Ir", "1g", 0, 0.5, 0.5], ["Ir", "2t", 0.5, 0.5, 0.2506]], "relaxed_in": "r²SCAN", "starting_structure": "a calculated one from the Alexandria database"}, "values": {"sites": {"Ir1": {"isomer_shift_mm_per_s": 0.83, "quadrupole_splitting_mm_per_s": -1.15, "Vzz_1e21_V_per_m2": -7.32, "asymmetry": 0.35, "Vzz_axis": "along a"}, "Ir2": {"isomer_shift_mm_per_s": 0.92, "quadrupole_splitting_mm_per_s": -1.29, "Vzz_1e21_V_per_m2": -8.34, "asymmetry": 0.15, "Vzz_axis": "along c"}}, "mean_isomer_shift_mm_per_s": 0.89}, "ground_state": {"method": "r²SCAN", "program": "dft", "energy_above_hull_meV_per_atom": 0, "magnetic_order": "none"}, "notes_on_the_results": {"notes": ["The parameters are for atoms at rest. Velocities are for the γ ray of 73 keV. The splitting has the sign of eQVzz, for the ground level's tabulated quadrupole moment Q of +751 mb (Stone, IAEA, INDC(NDS)-0833, 2021). A site's number counts its element's sites in the structure's order.", "At Ir1, a coarser mesh of k-points changes the quadrupole splitting by 0.07 mm/s.", "By Löwdin's projections in the DFT code, Ir1's d orbitals hold 7.93 electrons, and dxy + dx²−y² − (dxz + dyz)/2 − dz² is +0.07, with z along the axis of Vzz; Ir2's d orbitals hold 7.94 electrons, and dxy + dx²−y² − (dxz + dyz)/2 − dz² is +0.07, with z along the axis of Vzz. These counts move charge from anions to cations, so they compare only between sites with like neighbours, and to about 0.03 electron. A positive imbalance makes Vzz more positive, but uneven p orbitals, which aren't counted, often outweigh it.", "The isomer shift is against Ir metal, from the density at the nucleus by a straight line that is fitted to the measured shifts of 7 sites. So few sites make the known error itself unsure, and five of them are complex ions, which we calculated in salts of our own choice."]}, "run_times": {"this_property": ["r²SCAN single point with electric field gradients (8 atoms, 3,150 k-points): 2.7 min on 4 vCPUs (Intel Xeon).", "r²SCAN single point with electric field gradients on a coarser k-mesh as a check (8 atoms, 1,408 k-points): 1.8 min on 4 vCPUs (Intel Xeon).", "r²SCAN single point (8 atoms, 700 k-points): 34 s on 4 vCPUs (AMD EPYC).", "Together these used 20 vCPU-minutes."]}}